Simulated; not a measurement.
{"formula": "Ti4Co5In", "space_group": "P4/mmm", "property": "optical response and colour of a metal", "method": {"name": "r²SCAN", "program": "dft", "known_error": "In our tests on 21 metals, its reflectance near 633 nm missed the measured one by 4 percentage points in the median, but by 19 to 28 in copper, TiN and AuAl₂, and in an earlier test by 38 in VN."}, "notes": ["The spectrum is that of independent particles, without local fields or spin–orbit coupling. The free electrons' damping isn't calculated, but taken as 0.1 eV. The transitions between bands are smeared by 0.1 eV, and their lifetimes, which would smooth peaks and dips, are left out.", "A reflectance is a flat surface's at normal incidence, and the colour is that of its mirror reflection in daylight. They and ε are means over polarisations. The film is free-standing and has that mean ε, and the sunlight is AM1.5G. The sphere is far smaller than the wavelength, and a value for a range is a mean over photon energy.", "These are the figures of the magnetic order that is given, and can change much with that order. The plasma energy and colour can be far off if the moments are false.", "The lowest plasmon is taken as the first energy at which ε₁ rises through zero with an ε₂ under 2, or under 5 if that zero is sharp. The strongest peak of energy loss can lie far higher. Over 8 eV ε₁ often grazes zero, so the plasmon can be many eV wide, and another zero could have counted. Its energy hasn't been tested against measurement.", "The remaining notes are on the crystal's structure and ground state.", "r²SCAN puts the magnetic metals Cr, Fe and Co too low in energy beside many of their compounds, so one that has been made can seem unstable, most of all where that element is among its competing phases.", "r²SCAN can give a metal moments that are too large, or that the real one lacks, and can choose the wrong order."], "structure": {"cell": {"a": 3.007, "c": 15.143}, "sites": [["Ti", "2g", 0, 0, 0.0989], ["Ti", "2g", 0, 0, 0.2968], ["Co", "1c", 0.5, 0.5, 0], ["Co", "2h", 0.5, 0.5, 0.1954], ["Co", "2h", 0.5, 0.5, 0.3836], ["In", "1b", 0, 0, 0.5]], "relaxed_in": "r²SCAN", "starting_structure": "a calculated one from the Alexandria database"}, "values": {"unscreened_plasma_energy_of_free_electrons_eV": 3.46, "least_unscreened_plasma_energy_over_polarisations_eV": 2.31, "polarisation_of_plasmon_and_onset": "across c", "lowest_plasmon_eV": 15.08, "interband_onset_eV": null, "reflectance_percent": {"450 nm": 54, "550 nm": 50, "633 nm": 51, "650 nm": 51}, "permittivity_at_633_nm": {"ε1": 13, "ε2": 22}, "interband_ε2": {"0.5 eV": 45, "0.75 eV": 24, "1 eV": 12, "1.25 eV": 14, "1.5 eV": 17, "2 eV": 21, "3 eV": 27, "5 eV": 10}, "colour_CIELAB": {"L*": 76, "a*": 1, "b*": -4, "C*": 4}, "sunlight_absorbed_by_an_opaque_piece_percent": 48, "daylight_through_a_10_nm_film_percent": 19, "width_of_hyperbolic_range_eV": 0.0, "absorption_of_a_small_sphere_in_water_um2_per_um3": {"400 to 700 nm": 8.0, "700 to 1350 nm": 4.8}, "mean_interband_ε2_from_800_to_2500_nm": 20}, "ground_state": {"method": "r²SCAN", "program": "dft", "energy_above_hull_meV_per_atom": 29, "magnetic_order": "ferromagnetic"}, "notes_on_the_results": {"notes": ["The free electrons' plasma energy is 3.46 eV (3.9 across c and 2.3 along c). The plasmon is given for light polarised across c, where the crystal conducts best. That polarisation's ε₁ first rises through zero at 0.96 eV, but with an ε₂ of 11 that is too damped to count as a plasmon. The lowest zero that is sharp, or has little loss, is the plasmon at 15.08 eV.", "Up to 8 eV, the mean ε₂ of the transitions between bands has a local peak of 27 at 2.9 eV. For light polarised across c, the ε₂ of the transitions between bands is already over 1 at 0.3 eV, the lowest energy that is looked at, so no onset is given. A clear window, in which it stays under 1 just above the plasmon, is looked for only where the plasmon lies under 5 eV.", "Between 0.5 and 5 eV, a small sphere of it in water absorbs with its most prominent peak at 0.96 eV, where its cross-section for each volume is 7.2 μm² per μm³ and ε is −0.33 + 11i for the polarisation that absorbs most. By 5 eV that cross-section has risen further, to 50. The sphere's plasmon needs ε₁ near −3.5 and a small ε₂.", "From 3.17 eV to 3.25 eV, ε₁ is negative for one polarisation and positive for another, and that is the widest of several such stretches. But to count as hyperbolic it has to be larger in size than ε₂ in both, and no such range is 0.05 eV wide. Within that stretch it comes nearest at 3.22 eV, where ε is 0.88 + 26i across c and −1.1 + 25i along c."]}, "run_times": {"this_property": ["r²SCAN single point with independent-particle optics (10 atoms, 676 k-points, 338-point k-mesh for the optics, 166 bands, k·p interpolation between the k-points, spin-polarised): 70 s on 16 vCPUs (AMD EPYC)."]}}